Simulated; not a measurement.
{"formula": "SrCaZnAsP", "space_group": "Cmc2_1", "property": "piezoelectric response", "method": {"name": "r²SCAN, from the Berry phases and stresses of strained cells, the Born charges and the vibrations at Γ, at 0 K", "program": "dft", "known_error": "In our tests of r²SCAN on three crystals like wurtzite, d₃₃ was 2 to 20% from the measured one, and a soft crystal's coefficients, or those whose electrons' and atoms' parts largely cancel, can be much further off."}, "notes": ["The coefficients are the independent ones of one domain, in Voigt's notation, with x along a and y in the plane of a and b. e is for a held strain, and d for a free crystal. Both change sign in the inverted crystal.", "The remaining notes are on the crystal's structure and ground state.", "The gap in r²SCAN is typically 20 to 30% too narrow, by our tests."], "values": {"largest_longitudinal_e_C_per_m2": 1.1, "largest_longitudinal_d_pC_per_N": 24.8, "largest_shear_d_pC_per_N": 33.7, "size_of_hydrostatic_d_pC_per_N": 7.5, "largest_longitudinal_g_mV_m_per_N": 130, "largest_thickness_coupling_k2_percent": 10.5, "largest_shear_thickness_coupling_k2_percent": 15.8, "largest_clamped_film_e31f_C_per_m2": 1.28, "largest_harvesting_figure_GPa": 9.6, "e_C_per_m2": {"e15": 0.17, "e24": 0.38, "e31": 0.16, "e32": 0.72, "e33": -1.1}, "d_pC_per_N": {"d15": 4.3, "d24": 11.9, "d31": 1.6, "d32": 15.7, "d33": -24.8}, "elastic_constants_GPa": {"C11": 125, "C12": 39.5, "C13": 26.5, "C22": 96.0, "C23": 34.2, "C33": 67.5, "C44": 32.3, "C55": 40.9, "C66": 46.3}}, "structure": {"cell": {"a": 4.223, "b": 16.565, "c": 6.88}, "sites": [["Sr", "4a", 0, 0.1988, 0], ["Ca", "4a", 0, 0.0244, 0.2975], ["Zn", "4a", 0, 0.4095, 0.1443], ["As", "4a", 0, 0.1642, 0.5471], ["P", "4a", 0, 0.443, 0.5058]], "relaxed_in": "r²SCAN", "starting_structure": "a calculated one from the Open Quantum Materials Database"}, "ground_state": {"method": "r²SCAN", "program": "dft", "energy_above_hull_meV_per_atom": 0, "magnetic_order": "none"}, "notes_on_the_results": {"notes": ["The longitudinal e is largest in size along c, at −1.10 C/m². Of that, −0.23 comes from the electrons with the atoms held, and −0.87 from the atoms' shifts.", "A plate's most nearly longitudinal thickness vibration has a coupling k² of up to 10.5%, with the plate's normal along c. Along it, the static permittivity with the cell held is 17.1, and the stiffness against stretching is 67 GPa. A shear thickness vibration's k² is up to 15.8%, with the normal along (x, y, z) = (0.00, 0.52, 0.85). Its motion is along (x, y, z) = (0.00, 0.77, −0.64), with an e of 0.82 C/m² in size and a stiffness at zero field of 23.9 GPa. The static permittivity along that normal is 17.0.", "In a film that its substrate holds in the plane, the transverse coefficient e₃₁,f, which is the charge on its faces for a stretch in the plane, is up to 1.28 C/m² in size, with the film's normal along c. With that normal, e₃₁,f is +1.28 C/m² for a stretch along (x, y, z) = (0.00, 1.00, 0.00), against +0.59 for one across that. Of the +1.28, +0.18 comes from the electrons with the atoms held, and +1.10 from the atoms' shifts. The harvesting figure e₃₁,f²/ε is up to 9.6 GPa, with the normal along c, where the film's relative permittivity is 19.2.", "In size, the largest longitudinal d is 24.8 pC/N, along c. The largest voltage coefficient g of a plate with electrodes on its faces, which is d over the free crystal's permittivity, both along its normal, is 130 mV m/N, along c. The largest shear coefficient of any cut is 33.7 pC/N in size, with the field along (x, y, z) = (0.00, 0.54, 0.84), and the shear in a plane that contains the field. The hydrostatic coefficient, which is the polarisation that an equal pressure on all sides gives, is 7.5 pC/N in size. For a field along the polar axis, in whichever sense gives the larger result, the least of the three principal strain coefficients is −15.7 pC/N."]}, "run_times": {"this_property": ["r²SCAN DFPT Γ-point phonons, permittivity and Born charges with their ground state (10 atoms, 135 k-points, further k-points of its own for the field's response): 58 s on 16 vCPUs (AMD EPYC).", "r²SCAN single point with Berry-phase polarisation (10 atoms, 320 k-points): 59 s on 4 vCPUs (Intel Xeon).", "r²SCAN single point with Berry-phase polarisation, 6 runs (10 atoms, 320 k-points): 11 to 40 s each on 16 vCPUs, summing to 2.8 min.", "Together these used 63 vCPU-minutes."]}}